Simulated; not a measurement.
{"formula": "EuNiB3O7", "space_group": "Cmme", "property": "electric field gradients and quadrupole couplings", "method": {"name": "r²SCAN+U (U = 2.4 eV on Ni)", "program": "our DFT code", "known_error": "In our tests on 74 crystals, none a known magnet or with a U, 83 quadrupole couplings lay typically 10% from the measured ones, but small ones can be far off, and in four salts with nearly degenerate d orbitals Fe's Mössbauer splittings were mostly 1.6 to 3 times too large."}, "notes": ["The gradients are for atoms at rest. Vzz is the tensor's principal value of largest size. A coupling is the size of eQVzz/h, for the isotope's tabulated quadrupole moment Q (Stone, IAEA, INDC(NDS)-0833, 2021). A site's number counts its element's sites in the structure's order.", "Spin–orbit coupling is left out, which can move the gradients at and beside Eu. In our tests it moved some heavy elements' by next to nothing, and Bi's in Bi₂Se₃ by over half.", "The gradient at Ni is less sure than the known error says. In our repeats of gradients over 0.3 × 10²¹ V/m² that passed our other checks, our DFT code's and VASP's sizes differed by over a quarter at 17 of 48 sites of Ni and 12 of 44 of Ir, against 4% of all others.", "The gradients are those of the magnetic state, whose order, uneven filling of the orbitals or slight distortion can give a site a gradient or an asymmetry that the structure's symmetry forbids. Where it makes a site's atoms differ, the largest is given. An NQR line leaves out the hyperfine field of that order, which would split it.", "The remaining notes are on the crystal's structure and ground state.", "r²SCAN can make the volume of a compound of divalent Eu 5% too small. It also binds trivalent Eu too weakly, by about 0.6 eV for each Eu atom beyond its usual error, in our test against measurement.", "r²SCAN+U can choose the wrong magnetic order, or give one to a crystal that really has none."], "caution": "Some of these results are doubtful; see the notes after them.", "values": {"sites": {"Eu": {"Vzz_1e21_V_per_m2": null}, "Ni": {"Vzz_1e21_V_per_m2": -4.44, "asymmetry": 0.23, "isotope": "61Ni", "quadrupole_coupling_size_MHz": 17.4, "highest_NQR_line_MHz": 8.78}, "B1": {"Vzz_1e21_V_per_m2": 0.2, "asymmetry": 0.91, "Vzz_axis": "along c", "isotope": "11B", "quadrupole_coupling_size_MHz": 0.201, "highest_NQR_line_MHz": 0.113}, "B2": {"Vzz_1e21_V_per_m2": -0.72, "asymmetry": 0.39, "Vzz_axis": "along c (towards a neighbouring O)", "isotope": "11B", "quadrupole_coupling_size_MHz": 0.709, "highest_NQR_line_MHz": 0.364}, "O1": {"Vzz_1e21_V_per_m2": 8.57, "asymmetry": 0.24, "isotope": "17O", "quadrupole_coupling_size_MHz": 5.3, "highest_NQR_line_MHz": 1.57}, "O2": {"Vzz_1e21_V_per_m2": 5.63, "asymmetry": 0.5, "isotope": "17O", "quadrupole_coupling_size_MHz": 3.48, "highest_NQR_line_MHz": 1.0}, "O3": {"Vzz_1e21_V_per_m2": 6.66, "asymmetry": 0.95, "isotope": "17O", "quadrupole_coupling_size_MHz": 4.12, "highest_NQR_line_MHz": 1.1}}}, "structure": {"cell": {"a": 7.953, "b": 11.764, "c": 4.546}, "sites": [["Eu", "4e", 0.25, 0.25, 0], ["Ni", "4c", 0, 0, 0], ["B", "4b", 0.25, 0, 0.5], ["B", "8m", 0, 0.1364, 0.4573], ["O", "4g", 0, 0.25, 0.3228], ["O", "8m", 0, 0.1408, 0.7677], ["O", "16o", 0.1481, 0.0761, 0.3144]], "relaxed_in": "r²SCAN+U (U = 2.4 eV on Ni)", "starting_structure": "a guess, made by putting other elements into another crystal's structure, and relaxing or resizing it with learned potentials"}, "ground_state": {"method": "r²SCAN+U", "program": "our DFT code", "energy_above_hull_meV_per_atom": 0, "magnetic_order": "ferromagnetic", "kind_of_order_is_decided_in_this_method": false}, "notes_on_the_results": {"notes": ["In 10²¹ V/m², Vzz comes out as −18.1 (asymmetry 0.74) at Eu. That isn't given as a value, since the f shell isn't half full, and this calculation can't be relied on for which of its orbitals are filled.", "By Löwdin's projections, B1's p orbital along the axis of Vzz holds 0.58 electrons, and the two across it 0.59 each on average; B2's p orbital along the axis of Vzz holds 0.62 electrons, and the two across it 0.59 each on average. These counts move charge from anions to cations, so they compare only between sites with like neighbours, and to about 0.03 electron. In our tests an imbalance of under 0.2 electron followed the gradient poorly.", "At Ni, O1, O2 and O3, a coarser mesh of k-points may change the gradient by up to a quarter, or by 0.04 × 10²¹ V/m² where it is small.", "Where the asymmetry is near 1, Vzz's sign and axis say little.", "The remaining notes are on the crystal's structure and ground state.", "Its Eu has a moment of about 6 μB, which marks it as trivalent, or nearly so. The real trivalent ion has no moment in its ground state, since its orbital moment, which is left out here, cancels its spin. r²SCAN+U also puts its one empty majority-spin 4f level at or just above the Fermi level, which closes any real gap or makes it far too narrow.", "The electrons with a U may settle in several states, and this is the lowest that a search found in this cell.", "The ground state's Fermi level lies about 0.3 eV below a gap of about 3.2 eV, with 2 holes between them for every 24 atoms. r²SCAN puts europium's filled 4f states too high, which often closes a gap, and then makes its magnetic order unreliable. In that functional the crystal's electrons nearly fill whole bands, so the real one may well be a semiconductor."]}, "run_times": {"this_property": ["Our DFT code, r²SCAN+U single point with electric field gradients, 2 runs (48 atoms, spin-polarised): 3.4 min (140 k-points) and 4.5 min (252 k-points) on 16 vCPUs (Intel Xeon).", "Our DFT code, r²SCAN+U single point (48 atoms, 256 k-points, spin-polarised): 3.9 min on 16 vCPUs (AMD EPYC).", "Together these used 3.2 vCPU-hours."]}}